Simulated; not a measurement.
{"formula": "Tl2BiScTe4", "space_group": "P2/m", "property": "effective masses", "method": {"name": "r²SCAN+rVV10 without spin–orbit coupling or phonons, as the bare bands' conductivity masses, averaged over each edge's carriers at 300 K", "program": "The DFT code and BoltzTraP2 26.3.1", "known_error": "In our tests on two lead chalcogenides, of whose gaps spin–orbit coupling takes much, masses without it were about four times the measured ones or more."}, "notes": ["A carrier's mass is the harmonic mean over directions.", "The distance to the next band is the least at one k-point, among the states within 0.1 eV of the edge.", "Coordinates of k are in the reciprocal axes of the conventional cell.", "The remaining notes are on the crystal's structure and ground state.", "Without spin–orbit coupling, the gap in r²SCAN+rVV10 of a compound of Pb, Bi or Po can be far wider than the real one, as it is in PbTe and Bi₂Te₃.", "With spin–orbit coupling a gap in r²SCAN+rVV10 is usually too narrow, so it needn't be nearer the real one than the gap without."], "caution": "Some of these results are doubtful; see the notes after them.", "values": {"electron_mass_mₑ": 0.3, "electron_masses_by_direction_mₑ": {"at 7° from [101]": 0.18, "along b": 0.28, "at 12° from [10−1]": 0.98}, "electron_density_of_states_mass_mₑ": 0.35, "effective_density_of_conduction_states_at_300_K_per_cm3": 5.2e+18, "conduction_bottom_at": "zone-boundary point k = (0.5, 0.5, −0.5)", "distance_to_the_next_conduction_band_eV": 0.15, "hole_mass_mₑ": 0.29, "hole_masses_by_direction_mₑ": {"at 11° from the normal to the ab plane": 0.2, "along b": 0.37, "at 11° from a": 0.4}, "hole_density_of_states_mass_mₑ": 0.29, "effective_density_of_valence_states_at_300_K_per_cm3": 4e+18, "valence_top_at": "zone-boundary point k = (0, 0, 0.5)", "distance_to_the_next_valence_band_eV": 1.09}, "structure": {"cell": {"a": 7.632, "b": 4.368, "c": 8.323, "beta": 107.47}, "sites": [["Tl", "1a", 0, 0, 0], ["Tl", "1e", 0.5, 0.5, 0], ["Bi", "1f", 0, 0.5, 0.5], ["Sc", "1g", 0.5, 0, 0.5], ["Te", "2m", 0.2549, 0, 0.7171], ["Te", "2n", 0.2774, 0.5, 0.2913]], "relaxed_in": "r²SCAN+rVV10", "starting_structure": "a calculated one from the Alexandria database"}, "ground_state": {"method": "r²SCAN+rVV10", "program": "dft", "energy_above_hull_meV_per_atom": 9, "magnetic_order": "none"}, "notes_on_the_results": {"notes": ["Spin–orbit coupling, which is left out, takes much of HSE06's gap, so the real masses may be far from these, and even several times lighter.", "With spin–orbit coupling HSE06 leaves little or no gap, so the real crystal may be a semimetal without these band edges.", "The remaining notes are on the crystal's structure and ground state.", "Spin–orbit coupling takes the ground state's density of states at the Fermi level from 0.00 to 0.03 per eV per atom."]}, "run_times": {"this_property": ["r²SCAN+rVV10 single point with band energies, 6 runs (8 atoms, 96 k-points): from 7 s (bands at 278 k-points) to 20 s (bands at 320 k-points) on 16 vCPUs, summing to 69 s.", "BoltzTraP2, band interpolation and Boltzmann transport (8 atoms, 4 bands, 666 irreducible k-points): 37 s on 4 vCPUs (AMD EPYC).", "Together these used 21 vCPU-minutes."]}}